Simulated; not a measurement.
{"series": "Capture at the (+1/0) level of V_i in silicon, alone and with a neighbouring defect", "what_changes": "the neighbour", "about": "These values are gathered from the members' own records, and the series may have further members that aren't given here. A pair of members is compared in the methods that have both. The methods disagree on it if two put it in opposite orders, each by more than any stated margin, and it's otherwise too close to tell if one is within that margin. Signs are counted likewise. A percentage is null where the mean size is within the margin. Agreement between methods doesn't show that they're right.", "quantities": [{"quantity": "the level above the valence band, in eV", "methods_and_checks": ["DFT, in supercells of 120 to 224 sites, with the screened hybrid HSE06, r²SCAN with 1/ε∞ of exact exchange (DD-r²SCAN), the middle-range hybrid HISS and plain r²SCAN. Each has its own band edges and its own curves, along the line between the two charges' minima. A small v is a vacancy. HSE06's levels passed their lab check, missing 55 measured ones, mostly in Si, Ge and GaN, by 0.13 eV on average (10% of the gap), while HISS's and r²SCAN's failed it. HSE06's differences within a host missed by 0.14 eV, nearly their own mean size, its only three in oxides were about 0.4 eV too shallow, and no gate oxide or silicon nitride was checked."], "members": [{"member": "V_i", "note": "Its own record has further notes.", "HSE06": 0.98, "DD-r²SCAN": 0.86, "HISS": 1.38, "r²SCAN": 0.57}, {"member": "Au_Si–V_i", "note": "Its own record has further notes.", "HSE06": 0.28, "DD-r²SCAN": 0.29, "HISS": 0.43, "r²SCAN": 0.12}], "agreement": {"margin": 0.03, "all methods": {"on_each_member's_sign": {"agree": 2, "disagree": 0}, "on_each_pair's_order": {"agree": 1, "disagree": 0}}, "DD-r²SCAN against HSE06": {"on_each_member's_sign": {"agree": 2, "disagree": 0}, "on_each_pair's_order": {"agree": 1, "disagree": 0}, "mean_difference": -0.055, "mean_absolute_difference_as_percent_of_the_mean_size": 10.3, "mean_absolute_difference_in_changes_between_members_as_percent_of_their_mean_size": 18.6}, "HISS against HSE06": {"on_each_member's_sign": {"agree": 2, "disagree": 0}, "on_each_pair's_order": {"agree": 1, "disagree": 0}, "mean_difference": 0.275, "mean_absolute_difference_as_percent_of_the_mean_size": 43.7, "mean_absolute_difference_in_changes_between_members_as_percent_of_their_mean_size": 35.7}, "r²SCAN against HSE06": {"on_each_member's_sign": {"agree": 2, "disagree": 0}, "on_each_pair's_order": {"agree": 1, "disagree": 0}, "mean_difference": -0.285, "mean_absolute_difference_as_percent_of_the_mean_size": 45.2, "mean_absolute_difference_in_changes_between_members_as_percent_of_their_mean_size": 35.7}}}, {"quantity": "the mean of the two charges' relaxation energies, in eV", "methods_and_checks": ["DFT, in supercells of 120 to 224 sites, with the screened hybrid HSE06, r²SCAN with 1/ε∞ of exact exchange (DD-r²SCAN), the middle-range hybrid HISS and plain r²SCAN. Each has its own band edges and its own curves, along the line between the two charges' minima. A small v is a vacancy. These missed their lab check: 20 in HSE06, mostly in GaN, were too large by 0.17 eV on average (53% of their mean), as an offset and not a factor, though changes within a host were good to 28%."], "members": [{"member": "V_i", "note": "Its own record has further notes.", "HSE06": 0.03, "DD-r²SCAN": 0.03, "HISS": 0.04, "r²SCAN": 0.02}, {"member": "Au_Si–V_i", "note": "Its own record has further notes.", "HSE06": 0.08, "DD-r²SCAN": 0.06, "HISS": 0.12, "r²SCAN": 0.03}], "agreement": {"margin": 0.03, "all methods": {"on_each_member's_sign": {"agree": 0, "disagree": 0, "too_close_to_tell": 2}, "on_each_pair's_order": {"agree": 0, "disagree": 0, "too_close_to_tell": 1}}, "DD-r²SCAN against HSE06": {"on_each_member's_sign": {"agree": 1, "disagree": 0, "too_close_to_tell": 1}, "on_each_pair's_order": {"agree": 0, "disagree": 0, "too_close_to_tell": 1}, "mean_difference": -0.01, "mean_absolute_difference_as_percent_of_the_mean_size": 18.2, "mean_absolute_difference_in_changes_between_members_as_percent_of_their_mean_size": 40.0}, "HISS against HSE06": {"on_each_member's_sign": {"agree": 1, "disagree": 0, "too_close_to_tell": 1}, "on_each_pair's_order": {"agree": 1, "disagree": 0}, "mean_difference": 0.025, "mean_absolute_difference_as_percent_of_the_mean_size": 45.5, "mean_absolute_difference_in_changes_between_members_as_percent_of_their_mean_size": 60.0}, "r²SCAN against HSE06": {"on_each_member's_sign": {"agree": 0, "disagree": 0, "too_close_to_tell": 2}, "on_each_pair's_order": {"agree": 0, "disagree": 0, "too_close_to_tell": 1}, "mean_difference": -0.03, "mean_absolute_difference_as_percent_of_the_mean_size": 54.5, "mean_absolute_difference_in_changes_between_members_as_percent_of_their_mean_size": 80.0}}}]}